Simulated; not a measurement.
{"formula": "BiSb3O9", "space_group": "P2_1/m", "property": "refractive index and optical absorption", "method": {"name": "r²SCAN by independent particles, moved to HSE06's gap, without excitons, local fields, phonons or spin–orbit coupling", "program": "dft", "known_error": "In our tests on 54 crystals with direct gaps over 1.2 eV, it missed the refractive index measured below the gap by 3% on average, while Abbe numbers were about a quarter too high, and absorption near the edge was often only half the measured."}, "notes": ["If p, d or f levels of Bi and Sb form a band edge, spin–orbit coupling mixes them, which can brighten a weak or forbidden transition, though not one that parity forbids, and can shrink the spread between polarisations.", "The onsets share the error of HSE06's gap. In our tests on 31 oxides and halides of Zn, Cd, Ga, In, Ge, Sn or Sb, HSE06's gap was nearly always narrower than the measured one, by 0.55 eV on average.", "Coordinates of k are in the reciprocal axes of the conventional cell."], "caution": "Some of these results are doubtful; see the notes after them.", "structure": {"cell": {"a": 5.456, "b": 7.516, "c": 8.077, "beta": 93.85}, "sites": [["Bi", "2e", 0.0461, 0.25, 0.4316], ["Sb", "2a", 0, 0, 0], ["Sb", "4f", 0.4704, 0.0052, 0.6993], ["O", "2e", 0.1052, 0.25, 0.9909], ["O", "2e", 0.3519, 0.25, 0.6628], ["O", "2e", 0.4204, 0.25, 0.3072], ["O", "4f", 0.1514, 0.5555, 0.7826], ["O", "4f", 0.272, 0.5352, 0.4717], ["O", "4f", 0.3161, 0.5615, 0.1155]], "relaxed_in": "r²SCAN", "starting_structure": "a calculated one from the Alexandria database"}, "values": {"refractive_index_at_long_wavelengths": 2.07, "electronic_permittivity": 4.29, "refractive_index_at_589_nm": 2.13, "refractive_index_at_589_nm_by_polarisation": {"at 17° from c": 2.08, "along b": 2.13, "at 21° from a": 2.17}, "birefringence_at_long_wavelengths": 0.087, "birefringence_at_589_nm": 0.094, "abbe_number": 26, "onset_of_direct_absorption_at_1_per_μm_eV": 4.07, "onset_above_band_gap_eV": 0.39, "onset_of_direct_absorption_at_10_per_μm_eV": 4.3, "direct_absorption_at_589_nm_per_μm": 0, "efficiency_of_an_ideal_solar_cell_0.5_μm_thick_by_direct_absorption_percent": 0.1}, "ground_state": {"method": "r²SCAN", "program": "dft", "energy_above_hull_meV_per_atom": 2, "magnetic_order": "none"}, "notes_on_the_results": {"notes": ["Every transition is moved up by 0.99 eV, which makes the least direct gap 3.76 eV, as in HSE06. The band gap in HSE06 is 3.68 eV, and without phonons nothing is absorbed between the two.", "The transition across r²SCAN's least direct gap, at a point near k = (0.14, 0, 0.19), is forbidden or nearly so: its Kane energy 2|p|²/m is under 0.01 eV. The first transition at that point whose mean Kane energy is 1 eV or more lies 1.44 eV higher.", "Direct absorption that is under 1 per μm, but can still matter in a thick piece, begins at the least direct gap of 3.76 eV.", "Some polarisation reaches 1 per μm at 4.05 eV, and at 4.20 eV all of them do, a spread of 0.15 eV. The first polarisation lies at 34° from a and the last along b, 90° apart.", "Up to 11 eV, the mean ε₂, smoothed, has a peak of 4.7 at 8.4 eV.", "Spin–orbit coupling, which is left out, narrows the least direct gap by 0.10 eV, and may move the onsets by as much.", "The remaining notes are on the crystal's structure and ground state.", "Without spin–orbit coupling, a wide gap in r²SCAN of an oxide of Bi is typically within about 10% of the measured edge of absorption."]}, "run_times": {"this_property": ["HSE06 single point with band energies (26 atoms, 36 k-points, bands at 8 k-points): 57 s on 16 vCPUs (AMD EPYC).", "r²SCAN single point with independent-particle optics, 2 runs (26 atoms, 54 k-points): 35 s (1 k-point for the optics, 40 empty bands) and 16 min (74 empty bands) on 4 vCPUs (AMD EPYC).", "Together these used 82 vCPU-minutes."]}}